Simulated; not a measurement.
{"formula": "Pt6GaGe", "space_group": "I-42m", "property": "relaxed structure and formation energy", "method": {"name": "r²SCAN", "program": "our DFT code", "known_error": "On alloys and other crystals with few anions or none in our tests, it missed measured formation enthalpies by 0.05 eV per atom and volumes by 1.5% on average. Its competing phases and elements may have used any of our builds. Put on one zero, their energies agreed within 0.13 meV per atom in nine of ten, but about one magnetic run in fifty ended in another state."}, "notes": ["A learned potential took the relaxation's first steps, and DFT finished it. No distortion of lower symmetry was looked for, except any that an order of spins or orbitals brings, so the crystal may be unstable against one.", "The values with spin–orbit coupling rest on a further run, with no atom moved. All the others leave it out. In our tests on six compounds, our DFT code and VASP differed by 0.01 eV per atom on average in the coupling's effect on the formation energy.", "The hull is built from a list of measured and predicted phases of these elements, in the same method. Most of those were relaxed by a learned potential and then loosely by DFT, which in a few left the potential's cell as it was.", "In our tests the cohesive energies of 22 transition metals missed by 0.4 eV per atom on average, and a compound carries its elements' errors in proportion.", "The states at the Fermi level are averaged over about 0.1 eV.", "A label such as Pt1 counts that element's sites, in the structure's order.", "The formation energy is relative to fcc Pt, α-Ga and diamond Ge.", "Our list of phases has no other structure of this formula, so none was compared.", "The relaxed crystal is itself among the listed phases, one from the Materials Project."], "structure": {"cell": {"a": 5.513, "c": 7.96}, "sites": [["Pt", "4c", 0, 0.5, 0], ["Pt", "8i", 0.1975, 0.1975, 0.2546], ["Ga", "2a", 0, 0, 0], ["Ge", "2b", 0, 0, 0.5]], "relaxed_in": "r²SCAN", "before_relaxation": {"source": "a calculated one from the Materials Project", "space_group": "I-42m", "cell": {"a": 5.521, "c": 7.952}, "sites": [["Pt", "4c", 0, 0.5, 0], ["Pt", "8i", 0.1979, 0.1979, 0.2545], ["Ga", "2a", 0, 0, 0], ["Ge", "2b", 0, 0, 0.5]]}}, "values": {"formation_energy_eV_per_atom": -0.4, "energy_above_hull_meV_per_atom": 0, "cohesive_energy_eV_per_atom": 5.5, "band_gap_eV": 0.0, "states_at_fermi_level_per_eV_per_atom": 0.55, "unenhanced_sommerfeld_coefficient_mJ_per_K2_per_mol_of_atoms": 1.3, "density_g_per_cm3": 18.02, "volume_Å3_per_atom": 15.12, "magnetic_order": "none", "formation_energy_with_spin_orbit_eV_per_atom": -0.365, "band_gap_with_spin_orbit_eV": 0.0, "states_at_fermi_level_with_spin_orbit_per_eV_per_atom": 0.58, "dimensions_of_bonding": 3, "is_polar": false, "nearest_neighbours_Å": {"Pt–Ge": 2.49, "Pt–Ga": 2.55}, "neighbours": {"Pt1": "2 Ga at 2.76 Å, 2 Ge at 2.76 Å and 8 Pt (4 at 2.79 and 4 at 2.84 Å) [distorted cuboctahedron]", "Pt2": "2 Ge at 2.49 and 3.11 Å, 2 Ga at 2.55 and 3.06 Å and 9 Pt at 2.79 to 3.08 Å", "Ga": "12 Pt (4 at 2.55, 4 at 2.76 and 4 at 3.06 Å) [distorted cuboctahedron]", "Ge": "12 Pt (4 at 2.49, 4 at 2.76 and 4 at 3.11 Å) [distorted cuboctahedron]"}, "shortest_distances_of_other_pairs_Å": {"Ga–Ge": 3.9}, "lowest_mixture_of_other_formulas": [{"formula": "Pt3Ga", "space_group": "P4/mbm", "share_of_atoms": 0.5, "formation_energy_eV_per_atom": -0.48, "structure_is_from": "the Materials Project"}, {"formula": "Pt2Ge", "space_group": "I4/mmm", "share_of_atoms": 0.375, "formation_energy_eV_per_atom": -0.428, "structure_is_by_analogy": true}, {"formula": "Pt", "share_of_atoms": 0.125}], "energy_above_that_mixture_meV_per_atom": 0}, "notes_on_the_results": {"notes": ["No lower state came from starting with parallel spins."]}, "run_times": {"relaxation_and_ground_state": ["The learned potential PET-MAD, first guess at the structure, which DFT may not use (8 atoms): 12 s on 4 vCPUs (AMD EPYC).", "Our DFT code, r²SCAN single point, 3 runs (8 atoms): from 11 s (7×7×7 k-mesh, light settings) to 16 s (75 k-points, spin-polarised) on 4 vCPUs (Intel Xeon), summing to 42 s.", "Our DFT code, r²SCAN single point, 2 runs (8 atoms): 5 s (7×7×7 k-mesh, spin-polarised, light settings) and 11 s (9×9×9 k-mesh) on 16 vCPUs.", "Our DFT code, r²SCAN relaxation (8 atoms, 7×7×7 k-mesh, 5 steps): 7 s on 16 vCPUs (AMD EPYC).", "Our DFT code, r²SCAN single point with band energies (8 atoms, 7×7×7 k-mesh, bands at 163 k-points): 46 s on 4 vCPUs (Intel Xeon Platinum 8488C).", "Our DFT code, r²SCAN single point with density of states (8 atoms, 6×6×6 k-mesh, 12×12×12 k-mesh for the density of states): 28 s on 4 vCPUs (Intel Xeon Platinum 8259CL).", "Our DFT code, r²SCAN+SOC single point with density of states (8 atoms, 6×6×6 k-mesh, 12×12×12 k-mesh for the density of states): 4 s on one H100 GPU.", "Together these used 15 vCPU-minutes and 4 s of an H100."]}}